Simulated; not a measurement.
{"formula": "AgMnVO4", "space_group": "Pnma", "property": "electric field gradients and quadrupole couplings", "method": {"name": "r²SCAN+U (U = 1.7 eV on Mn and 1 eV on V)", "program": "dft", "known_error": "In our tests on 74 crystals, none a known magnet or with a U, 83 quadrupole couplings lay typically 10% from the measured ones, but small ones can be far off, and in four salts with nearly degenerate d orbitals Fe's Mössbauer splittings were mostly 1.6 to 3 times too large."}, "notes": ["The gradients are for atoms at rest. Vzz is the tensor's principal value of largest size. A coupling is the size of eQVzz/h, for the isotope's tabulated quadrupole moment Q (Stone, IAEA, INDC(NDS)-0833, 2021). A site's number counts its element's sites in the structure's order.", "The gradients are those of the magnetic state, whose order, uneven filling of the orbitals or slight distortion can give a site a gradient or an asymmetry that the structure's symmetry forbids. Where it makes a site's atoms differ, the largest is given. An NQR line leaves out the hyperfine field of that order, which would split it.", "The remaining notes are on the crystal's structure and ground state.", "In our tests on oxides, the gap in r²SCAN with a U missed measured ones by 0.5 eV on average, and was about as often too wide as too narrow.", "r²SCAN+U can choose the wrong magnetic order, or give one to a crystal that really has none."], "values": {"sites": {"Ag": {"Vzz_1e21_V_per_m2": 8.16, "asymmetry": 0.38}, "Mn": {"Vzz_1e21_V_per_m2": 5.32, "asymmetry": 0.67, "isotope": "55Mn", "quadrupole_coupling_size_MHz": 42.5, "highest_NQR_line_MHz": 11.9}, "V": {"Vzz_1e21_V_per_m2": -2.62, "asymmetry": 0.39, "Vzz_axis": "towards a neighbouring O", "isotope": "51V", "quadrupole_coupling_size_MHz": 3.29, "highest_NQR_line_MHz": 0.695}, "O1": {"Vzz_1e21_V_per_m2": 1.63, "asymmetry": 0.28, "isotope": "17O", "quadrupole_coupling_size_MHz": 1.01, "highest_NQR_line_MHz": 0.298}, "O2": {"Vzz_1e21_V_per_m2": 1.35, "asymmetry": 0.66, "isotope": "17O", "quadrupole_coupling_size_MHz": 0.834, "highest_NQR_line_MHz": 0.233}, "O3": {"Vzz_1e21_V_per_m2": -2.48, "asymmetry": 0.3, "isotope": "17O", "quadrupole_coupling_size_MHz": 1.54, "highest_NQR_line_MHz": 0.453}}}, "structure": {"cell": {"a": 9.572, "b": 6.827, "c": 5.363}, "sites": [["Ag", "4c", 0.15, 0.25, 0.4983], ["Mn", "4a", 0, 0, 0], ["V", "4c", 0.3219, 0.25, 0.0198], ["O", "4c", 0.1383, 0.25, 0.0575], ["O", "4c", 0.3814, 0.25, 0.713], ["O", "8d", 0.1153, 0.552, 0.6757]], "relaxed_in": "r²SCAN+U (U = 1.7 eV on Mn and 1 eV on V)", "starting_structure": "a calculated one from the Materials Project"}, "ground_state": {"method": "r²SCAN+U", "program": "dft", "energy_above_hull_meV_per_atom": 11, "magnetic_order": "antiferromagnetic"}, "notes_on_the_results": {"notes": ["By Löwdin's projections, V's d orbitals hold 3.28 electrons, and dxy + dx²−y² − (dxz + dyz)/2 − dz² is −0.02, with z along the axis of Vzz. These counts move charge from anions to cations, so they compare only between sites with like neighbours, and to about 0.03 electron. A positive imbalance makes Vzz more positive, but uneven p orbitals, which aren't counted, often outweigh it."]}, "run_times": {"this_property": ["r²SCAN+U single point with electric field gradients (56 atoms, 60 k-points, spin-polarised): 2.0 min on 16 vCPUs (AMD EPYC).", "r²SCAN+U single point (56 atoms, 60 k-points, spin-polarised): 2.1 min on 16 vCPUs (AMD EPYC).", "Together these used 66 vCPU-minutes."]}}